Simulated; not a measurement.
{"formula": "KSnO(PO4)", "space_group": "Pna2_1", "property": "point defect", "of": {"defect": "Sn on K's site", "site": ["K", "4a", 0.1271, 0.7757, 0.2575]}, "method": {"name": "r²SCAN supercell at one k-point, searched from several starting structures in PBEsol, corrected for its size, and set against HSE06's band edges", "program": "VASP 6.6.1, with our DFT code for the band edges and the permittivity, and pydefect 0.10.1 for the correction"}, "notes": ["The remaining notes are on the crystal's structure and ground state.", "The gap in r²SCAN is typically 20 to 30% too narrow, by our tests."], "caution": "Some of these results are doubtful; see the notes after them.", "structure": {"cell": {"a": 13.192, "b": 6.553, "c": 10.789}, "sites": [["K", "4a", 0.1099, 0.1955, 0], ["K", "4a", 0.1271, 0.7757, 0.2575], ["Sn", "4a", 0.1271, 0.4978, 0.5536], ["Sn", "4a", 0.2482, 0.7548, 0.8029], ["P", "4a", 0.0009, 0.6575, 0.8035], ["P", "4a", 0.1762, 0.0012, 0.5508], ["O", "4a", 0.0133, 0.4884, 0.4151], ["O", "4a", 0.0135, 0.5212, 0.6868], ["O", "4a", 0.0923, 0.206, 0.2823], ["O", "4a", 0.0924, 0.7971, 0.8254], ["O", "4a", 0.1059, 0.8164, 0.529], ["O", "4a", 0.1073, 0.1859, 0.5739], ["O", "4a", 0.2282, 0.4847, 0.4168], ["O", "4a", 0.2357, 0.5352, 0.6781], ["O", "4a", 0.245, 0.0276, 0.4364], ["O", "4a", 0.2495, 0.9685, 0.6598]], "relaxed_in": "r²SCAN", "starting_structure": "a calculated one from the Materials Project"}, "values": {"host_band_gap_eV": 5.18, "stable_charges": [3, 2, 1, 0], "further_charges_may_be_stable": true, "transition_levels": [{"charges": "+3/+2", "above_valence_band_eV": 0.05, "below_conduction_band_eV": 5.14}, {"charges": "+2/+1", "above_valence_band_eV": 0.72, "below_conduction_band_eV": 4.46}, {"charges": "+1/0", "above_valence_band_eV": null, "below_conduction_band_eV": null}], "formation_energy_with_fermi_level_at_valence_band_top_eV": {"+3": -3.44, "+2": -3.39, "+1": -2.67, "0": null}, "formation_energy_with_fermi_level_in_mid_gap_eV": -0.07, "growth_for_these_energies": {"favours_the_defect": "most", "chemical_potentials_from_elements_at_0_K_eV": {"Sn": -0.26, "K": -2.53}, "in_equilibrium_with": ["solid SnO₂ from the Materials Project", "solid KSn₂(PO₄)₃ from the Materials Project", "solid KSn₄(PO₄)₃ from the Materials Project"]}, "opposite_growth": {"chemical_potentials_from_elements_at_0_K_eV": {"Sn": -3.41, "K": -2.76}, "in_equilibrium_with": ["O₂ gas at 1000 K and 1 bar", "solid K₄P₂O₇ (structure by analogy)"], "adds_to_formation_energy_eV": 2.92}, "unpaired_electrons": {"+3": 0, "+2": 1, "+1": 0}, "capture_of_a_carrier": {"charge_before": 2, "captures": "electron", "zero_phonon_line_eV": 4.46, "relaxation_energy_eV": 1.35, "mean_phonon_energy_meV": 61, "huang_rhys_factor": 22.1, "classical_barrier_to_nonradiative_capture_eV": 1.8, "emission_peak_if_radiative_eV": 3.11, "emission_width_at_300_K_eV": 0.74}}, "ground_state": {"method": "r²SCAN", "program": "our DFT code", "energy_above_hull_meV_per_atom": 0, "magnetic_order": "none"}, "notes_on_the_results": {"notes": ["Charges from +3 to +1 were calculated, in a supercell of 128 atoms whose images lie 12.6 Å apart. There, at one mean-value k-point, away from Γ, VASP relaxed 13 defect structures with PBEsol, and then, with r²SCAN, the best at each charge that the defect held. A relaxation stops, often at its first step in the second functional, once it is predicted to gain under 4 meV more in the first or 8 meV in the second, and that gain is counted. One that runs out of steps may have up to 50 meV left. The size correction (after Kumagai and Oba) uses a static permittivity of 6.8 to 8.5 by axis. Of two sites it is on the one that is lowest at a charge of +3, by 0.35 eV in PBEsol. Its other charges were started only there, and on another site its levels may differ.", "Aligned by the mean electrostatic potential, HSE06's valence-band top lies 0.84 eV below r²SCAN's, and its conduction-band bottom 0.28 eV above r²SCAN's, whose gap is 4.07 eV with the supercell's settings. These values leave out spin–orbit coupling, which hardly changes the ground state's gap. Unless it is said below, a deep level stays put while those edges move, so its depth changes by that edge's shift.", "The level (+1/0) isn't settled: at a charge of 0, its electron might trap itself in so polar a crystal, and no distortion that would trap it was calculated. It isn't known whether the defect can turn negative.", "At a charge of +3, it has 4 O at 1.94 to 2.11 Å, where K had 8 O at 2.63 to 2.98 Å (of which 4 O are now 3.21 to 3.61 Å away), and lies 1.3 Å off the site. At a charge of +2, with one unpaired electron and 47% of the atoms' spin on one Sn, it has 5 O at 2.07 to 3.07 Å, where K had 8 O at 2.63 to 2.98 Å (of which 3 O are now 3.13 to 3.27 Å away), and lies 0.9 Å off the site. At a charge of +1, it has 6 O at 2.25 to 3.04 Å, where K had 8 O at 2.63 to 2.98 Å (of which 2 O are now 3.11 to 3.17 Å away), and lies 0.5 Å off the site.", "At a charge of +2 the defect can capture an electron from the conduction-band bottom, which frees 4.46 eV. The atoms then move, by 4.3 amu^½ Å in mass-weighted distance, and give 1.35 eV to phonons, so the emission peaks at 3.11 eV. Of that relaxation, 0.35 eV is the correction for the cell's size, mostly for the ions' polarisation beyond it. The motion and its forces are only those within the cell. By the forces that set off that motion, the phonons' mean energy is 61 meV, and so the Huang–Rhys factor is 22. That makes the band 0.67 eV wide at half its height in the cold, and 0.74 eV at 300 K. The two states' parabolas cross 1.8 eV up, which is the classical barrier to capture without light. Any error in HSE06's gap passes into these energies. Stiff modes rule the phonons' mean energy, so the Huang–Rhys factor is a lower bound. The electron is taken from its band's edge, though by this method it first traps itself in this crystal, by 0.40 eV, which would lower the zero-phonon line by as much. In our tests in GaN, this method's emission peaks were 0.15 to 0.9 eV too low.", "That near the valence-band top, and at so high a charge, (+3/+2) may not lie in the gap at all, given the error of the correction for the cell's size.", "These further numbers aren't settled. With a calculated band mass of 0.47 free-electron masses, a hydrogen-like model would bind the electron at a charge of 0 by roughly 0.12 eV.", "These numbers aren't settled, and are only for information. With the Fermi level at the valence-band top, the formation energy came out at 2.40 eV or less at a charge of 0. A bound isn't a run's energy, but that of the next charge with a weakly bound carrier added.", "O₂ is taken as no richer than at 1000 K and 1 bar, and all else is at 0 K. With the Fermi level less than 2.67 eV above the valence-band top its energy is below zero, so it would form until it had pushed the Fermi level back.", "The size correction reaches 2.3 eV, so the energy at a charge of +3 is less sure. The level (+3/+2) lies inside r²SCAN's own valence band, and would leave the gap if it moved with that edge to HSE06's. The level (+2/+1) lies inside r²SCAN's own valence band, and would leave the gap if it moved with that edge to HSE06's. By this method, the last hole at a charge of +3 and +2 is bound hardly more deeply, if at all, than one that traps itself in the perfect crystal, which gains 1.09 eV with its self-interaction avoided. So it may belong or pass to the host, and those charges may not be stable. Only the nearest neighbours are listed, so longer bonds may be left out. HSE06 often makes so wide a gap too narrow, by a few tenths of an eV or, in the widest, by over 2 eV, so levels may lie further from one edge or both than is given, and one just inside the true gap may be missed. The edges' error also passes into the formation energies of charged states, and of those with a shallow or localised carrier."], "on_the_method": {"known_error": "This sort of defect wasn't checked systematically, but donors' levels deeper than 0.1 eV were 0.4 eV from measured ones on average, and anion vacancies' 0.6 eV; formation energies were 0.5 eV off for Schottky and Frenkel pairs, nearly all in halides, and a like calculation of neutral oxygen vacancies was 0.8 eV off."}}, "run_times": {"this_property": ["Our DFT code, r²SCAN single point (64 atoms, 12 k-points): 13 s on 16 vCPUs (Intel Xeon).", "Our DFT code, HSE06 single point (64 atoms, 8 k-points): 2.7 min on 32 vCPUs (Intel Xeon).", "Our DFT code, r²SCAN single point with band energies (64 atoms, 45 k-points, bands at 4 k-points): 51 s on 16 vCPUs (Intel Xeon).", "Our DFT code, r²SCAN DFPT Γ-point phonons, permittivity and Born charges with their ground state (64 atoms, 12 k-points, further k-points of its own for the field's response): 6.8 min on 16 vCPUs (AMD EPYC).", "pydefect, finite-size charge corrections, 18 runs: 2 to 4 s each on 4 vCPUs, summing to 44 s.", "Its runs, timed or not, include those on the perfect crystal, and any on an element, but not those behind its hull of competing phases."]}}